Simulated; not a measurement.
{"formula": "Sr2MnGaO5", "space_group": "Fmmm", "property": "relaxed structure and formation energy", "method": {"name": "r²SCAN+U (U = 1.7 eV on Mn)", "program": "dft", "known_error": "On oxides and halides with a U in our tests, it missed measured formation enthalpies by 0.03 eV per atom and volumes by 1% on average. Its competing phases and elements may have used any of our builds. Put on one zero, their energies agreed within 0.13 meV per atom in nine of ten, but about one magnetic run in fifty ended in another state."}, "notes": ["A learned potential took the relaxation's first steps, and DFT finished it. No distortion of lower symmetry was looked for, except any that an order of spins or orbitals brings, so the crystal may be unstable against one.", "The hull is built from a list of measured and predicted phases of these elements, in the same method. Most of those were relaxed by a learned potential and then loosely by DFT, which in a few left the potential's cell as it was.", "The energies of the metals with a U, and of O₂, F₂ and Cl₂, each have a shift that is fitted to measured formation enthalpies.", "A label such as O1 counts that element's sites, in the structure's order.", "The relaxed crystal is itself among the listed phases, one from the Materials Project.", "In our tests on oxides, the gap in r²SCAN with a U missed measured ones by 0.5 eV on average, and was about as often too wide as too narrow.", "r²SCAN+U can choose the wrong magnetic order, or give one to a crystal that really has none."], "caution": "Some of these results are doubtful; see the notes after them.", "values": {"formation_energy_eV_per_atom": -2.632, "energy_above_hull_meV_per_atom": 21, "band_gap_eV": 1.57, "gap_is_direct": false, "least_direct_gap_eV": 1.64, "density_g_per_cm3": 5.23, "volume_Å3_per_atom": 13.4, "magnetic_order": "antiferromagnetic", "kind_of_order_is_decided_in_this_method": true, "net_moment_μB_per_formula_unit": 0.0, "dimensions_of_bonding": 3, "is_polar": false, "nearest_neighbours_Å": {"Ga–O": 1.84, "Mn–O": 1.9, "Sr–O": 2.39}, "neighbours": {"Sr": "9 O at 2.39 to 2.93 Å", "Mn": "6 O (2 at 1.90, 2 at 1.92 and 2 at 2.42 Å) [MnO₆ octahedron, uneven bonds]", "Ga": "4 O (2 at 1.84 and 2 at 1.92 Å) [GaO₄, with angles of 87, 105 and 138°]", "O1 and O3": "2 Mn at 1.90 to 1.92 Å (175 to 180° apart) and 4 Sr at 2.65 to 2.67 Å", "O2": "2 Ga at 1.92 Å (93° apart) and 2 Sr at 2.39 Å", "O4": "1 Ga at 1.84 Å, 1 Mn at 2.42 Å and 4 Sr (2 at 2.60 and 2 at 2.93 Å)"}, "shortest_distances_of_other_pairs_Å": {"Ga–Ga": 2.78, "Sr–Mn": 3.22, "Sr–Ga": 3.35, "Sr–Sr": 3.67, "Mn–Mn": 3.8}, "lowest_mixture_of_other_formulas": [{"formula": "Sr3Ga4O9", "space_group": "P-1", "share_of_atoms": 0.444, "formation_energy_eV_per_atom": -2.631, "structure_is_from": "the Materials Project"}, {"formula": "Sr2Mn2O5", "space_group": "Pbam", "share_of_atoms": 0.375, "formation_energy_eV_per_atom": -2.611, "structure_is_from": "the Materials Project"}, {"formula": "Sr4Mn2O7", "space_group": "P2_1/c", "share_of_atoms": 0.181, "formation_energy_eV_per_atom": -2.769, "structure_is_by_analogy": true}], "energy_above_that_mixture_meV_per_atom": 16}, "measured": ["Measured on Sr2MnGaO5 (Ima2): volume 13.39 Å³/atom (diffraction).", "Measured on Sr2MnGaO5 (Ima2): volume 13.32 Å³/atom (diffraction)."], "structure": {"cell": {"a": 7.605, "b": 7.694, "c": 16.49}, "sites": [["Sr", "16m", 0, 0.2384, 0.1385], ["Mn", "8d", 0.25, 0, 0.25], ["Ga", "8g", 0.3174, 0, 0], ["O", "8f", 0.25, 0.25, 0.25], ["O", "8h", 0, 0.3276, 0], ["O", "8i", 0, 0, 0.2547], ["O", "16n", 0.2301, 0, 0.1037]], "relaxed_in": "r²SCAN+U (U = 1.7 eV on Mn)", "before_relaxation": {"source": "a calculated one from the Materials Project", "space_group": "C2/m", "cell": {"a": 7.788, "b": 16.434, "c": 5.503, "beta": 134.47}, "sites": [["Sr", "8j", 0.2344, 0.1387, 0.471], ["Mn", "4e", 0.25, 0.25, 0], ["Ga", "4i", 0.3155, 0, 0.9943], ["O", "4g", 0, 0.2569, 0], ["O", "4h", 0, 0.2521, 0.5], ["O", "4i", 0.3362, 0, 0.6601], ["O", "8j", 0.2184, 0.1038, 0.9858]]}}, "notes_on_the_results": {"notes": ["The crystal's relaxation began in space group C2/m with 18 atoms in the primitive cell, and ended within 0.03 Å of the higher symmetry of space group Fmmm.", "Through its 9 O, Sr shares faces with 5 Sr and 4 Mn, edges with 2 Ga, and corners with 9 Sr and 2 Ga. Through its 6 O, Mn shares faces with 8 Sr, and corners with 4 Mn (Mn–O–Mn 175 to 180°) and 2 Ga. Through its 4 O, Ga shares edges with 4 Sr and 1 Ga, and corners with 4 Sr and 2 Mn.", "The formation energy is relative to fcc Sr (ferromagnetic in r²SCAN, unlike the real metal; the moments lower that metal by about 8 meV per Sr atom), Mn's fitted energy, α-Ga and O₂'s fitted energy.", "The crystal lies 21 meV per atom above another structure of this formula, a measured one (COD 1525541) in space group Ima2. That structure has a formation energy of −2.654 eV per atom and 13.4 Å³ per atom, and is listed with 18 atoms in its primitive cell. On its own mesh of k-points, that structure's gap is 1.5 eV in r²SCAN+U (a full calculation may find another magnetic order, and a gap that differs by about 1 eV).", "Occupations of the d shells' natural orbitals, out of 1 for each spin, with U = 1.7 eV on Mn: Mn, majority 1.00, 0.99 × 2, 0.97, 0.43 and minority 0.25, 0.13, 0.12, 0.10, 0.09.", "The electrons with a U may settle in several states, and this is the lowest that a search found in this cell.", "The band gap is indirect, from the zone-boundary point k = (0.5, 0.5, 0.5) to Γ. The least direct gap lies at Γ. Here k is in the reciprocal axes of the conventional cell."]}, "run_times": {"relaxation_and_ground_state": ["The learned potential PET-OMat, first guess at the structure, which DFT may not use (18 atoms): 9 s on 4 vCPUs (AMD EPYC).", "r²SCAN+U single point, 5 runs (18 atoms, spin-polarised): from 14 s (32 k-points, light settings) to 20 s (36 k-points) on 4 vCPUs (AMD EPYC), summing to 87 s.", "r²SCAN+U single point, 10 runs (spin-polarised): from 10 s (18 atoms, 72 k-points, light settings) to 31 s (18 atoms, 400 k-points) on 16 vCPUs, summing to 2.9 min.", "r²SCAN+U search for the lowest filling of the orbitals, 2 runs (18 atoms, 9 k-points, spin-polarised, light settings): 12 s each on 4 vCPUs (AMD EPYC).", "r²SCAN+U relaxation, 3 runs (18 atoms, spin-polarised): from 21 s (36 k-points, 8 steps) to 52 s (400 k-points, 5 steps) on 16 vCPUs, summing to 2.0 min.", "r²SCAN+U single point with band energies, 2 runs (18 atoms, 147 k-points, spin-polarised): 20 s (bands at 34 k-points) and 30 s (bands at 106 k-points) on 16 vCPUs (AMD EPYC).", "Together these used 1.7 vCPU-hours."]}}